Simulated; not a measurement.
{"formula": "W", "space_group": "Im-3m", "property": "dilute substitutional solute", "of": {"solute": "Pd"}, "method": {"name": "r²SCAN supercell, relaxed in a fixed cell and corrected for its strain", "program": "dft", "known_error": "In pure non-magnetic metals, plain r²SCAN missed 22 measured heats of solution by 0.13 eV on average and up to 0.5, 32 changes of volume by 0.6 Å³ and up to 3.8, with transition metals' the worst, and 18 bindings with a vacancy by 0.07 eV and up to 0.2, and all three heats at saturation were 0.3 to 0.7 eV too high."}, "notes": ["One atom of Pd took the place of one of W in a supercell of 54 atoms that repeats every 9.5 Å, and the atoms were relaxed in the fixed cell.", "No site between the atoms was calculated. Each relaxation kept its starting symmetry, so a lower form with less would have been missed. Zero-point motion and the entropy of vibrations are left out.", "The values leave out spin–orbit coupling."], "structure": {"cell": {"a": 3.169}, "sites": [["W", "2a", 0, 0, 0]], "relaxed_in": "r²SCAN", "starting_structure": "a measured one from the Crystallography Open Database"}, "values": {"replaces": "W", "heat_of_solution_from_its_element_eV": 1.49, "heat_of_solution_at_saturation_eV": 1.61, "change_of_volume_Å3_per_solute_atom": -0.6, "strongest_binding_with_a_neighbouring_vacancy_eV": 0.63}, "ground_state": {"method": "r²SCAN", "program": "dft", "energy_above_hull_meV_per_atom": 0, "magnetic_order": "none"}, "notes_on_the_results": {"notes": ["Its heat of solution is 1.49 eV, counted from fcc Pd (space group Fm-3m, ferromagnetic in r²SCAN, unlike the real metal; the moments lower it by about 10 meV per atom). At saturation the heat is 1.61 eV, with a chemical potential, counted from the element at 0 K, of −0.12 eV for Pd, in equilibrium with solid WPd₈ from Alexandria. That heat depends on how stable solid WPd₈ really is, for which only a predicted structure was used. The higher that is, the less dissolves.", "Relaxing moves the nearest atoms: 14 W by 0.01 Å outwards on average. By the cell's stress and the host's bulk modulus, each atom of Pd would shrink the crystal by 0.6 Å³, or 4% of a mean atom's volume. The Pd has next to no moment.", "Its binding energy with a vacancy of W at 2.74 Å is 0.63 eV, so they attract. There the Pd moves 0.25 Å towards the empty site. With other neighbours it is −0.10 eV for W at 3.17 Å. Each is counted from the solute and the vacancy in cells of their own, with every cell corrected for its strain."]}, "run_times": {"this_property": ["Choice of a supercell: 3 s on 16 vCPUs (Intel Xeon).", "r²SCAN single point, 3 runs (1 atom, 24×24×24 k-mesh): 5 s each on 4 vCPUs (AMD EPYC), summing to 15 s.", "r²SCAN single point, 10 runs: from 25 s (53 atoms, 3×3×3 k-mesh, spin-polarised) to 2.3 min (53 atoms, 256 k-points) on 16 vCPUs (AMD EPYC), summing to 11 min.", "r²SCAN relaxation in a fixed cell, 8 runs (3×3×3 k-mesh): from 15 s (54 atoms, 4 steps) to 43 s (53 atoms, 5 steps) on 16 vCPUs (AMD EPYC), summing to 3.3 min.", "Together these used 3.7 vCPU-hours.", "Its runs, timed or not, include those on the perfect crystal, but not any shared ones behind its elements' energies and its competing phases."]}}